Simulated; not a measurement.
{"material": "amorphous SiO₂/largely crystalline HfO₂ with an oxide layer of 75% Ba and 25% Rb", "family": "dipole layers between amorphous silica and largely crystalline hafnia", "design": {"dopant": "Ba", "codopant": "Rb", "share": 25}, "added_cations_1e14_per_cm2": {"Ba": 5.44, "Rb": 1.81}, "method": "Learned potentials made this structure. NEP89 quenched the two films, and PET-MAD relaxed them, and then, with every mass set to 25 u, melted the middle of the stack at 5000 K, held it at 3200 K for 4.5 ps, cooled it to 1400 K in 9 ps and then to 100 K, and relaxed it. r²SCAN at 500 eV (PAW, Γ point, dipole correction) then relaxed it for up to 12 steps, towards 0.12 eV/Å. Atoms tagged 0 stayed where the potentials put them, and those tagged 2 moved as one body. The undoped stacks' and crystalline oxides' values were calculated beforehand in the DFT code, with the same PAW files. A threshold shift is the vacuum step of a blank, which is the same stack with a layer of HfO₂, less this stack's.", "check_against_measurements": "This method missed its check: for six elements, differences between mean shifts were 0.32 V off, where 0.25 was allowed and predicting no change gives 0.44. That supports a large change's direction, and not its size. The other quantities are unchecked. No measured shift was compared for Ba. No measured shift was compared for Rb.", "limits": "There is no silicon channel, gate metal or fixed charge, and the layer was put at the interface by hand. The potentials have no explicit long-range electrostatics. PET-MAD's energies favour large dipoles more than r²SCAN's do, so it probably exaggerates differences between layers. The slab's free faces can set its gap. The melt's height is fixed by an assumed volume for each oxide, which the added thickness mostly repeats.", "note": "This is one small glass. Its step scatters from glass to glass by 0.6 to 1.2 V, depending on the layer, so only the mean of many is a prediction. A state's shares are as the DFT code divides it among the atoms, and another division would give other shares.", "zero_of_the_shifts": "The blank only adds HfO₂ to HfO₂, which should shift nothing, yet its vacuum step lies 0.26 ± 0.05 V from that of the stack with no layer, for an unknown cause. So the zero of these shifts is unsure by about that much, and those from the blank were mostly more negative than the measured ones.", "threshold_shift_of_all_cells_V": {"mean": -1.419, "standard_error": 0.091, "cells": 123, "mean_from_the_stack_with_no_layer": -1.155}, "r2SCAN": {"vacuum_step_hafnia_less_silica_eV": -1.067, "slab_gap_eV": 3.329, "highest_filled_state_shares": {"O": 0.89, "Si": 0.0, "Hf": 0.01, "Ba": 0.08, "Rb": 0.03}, "lowest_empty_state_shares": {"O": 0.4, "Si": 0.0, "Hf": 0.59, "Ba": 0.0, "Rb": 0.0}, "threshold_shift_V": -0.223, "largest_force_left_eV_per_angstrom": 0.113, "dopants": {"Ba": {"effective_coordination_number": 5.01, "oxygen_bond_angstrom": 2.659, "share_of_its_oxygens_on_Si": 0.48, "share_of_its_oxygens_on_Hf": 0.52}, "Rb": {"effective_coordination_number": 4.42, "oxygen_bond_angstrom": 2.807, "share_of_its_oxygens_on_Si": 0.0, "share_of_its_oxygens_on_Hf": 0.89}}, "Si_O_Si_bridges": 45, "oxygens_on_one_Si": 6, "O_O_bonds": 0}, "structure_from_the_learned_potentials": {"cell_angstrom": [10.5, 10.5, 30.0], "elements": "O Si O Si O O O Si Si Si Si O O O O O O O Si O O O O O O O O Si Si O O O Si Si Si Si O O O O O Si O Si Si O O Si O O O Si Si Si O O Si O O O O O O O O O O Si Si O O Si O O O Hf Hf O O O O Hf Hf O O Hf O O O Hf Hf O Hf O O O O O O Hf Hf Hf O Hf Hf O O O O O O O O O Hf Hf Hf O O O O Hf Hf O O O Hf O O Hf O Hf Hf O Hf O O O O Hf O O O O O O Ba O Ba Rb O O Rb O Ba O Ba Ba Ba", "tags": "000111001000100001110011001000101100001100001110000111111100111110111110122111221122221221111121112222111211111111122221222222111121212122122222111111111111111", "positions_angstrom": [[5.39, 8.342, 5.954], [2.246, 3.444, 6.037], [2.34, 6.485, 8.022], [2.159, 8.676, 11.697], [9.13, 5.268, 10.83], [6.156, 9.471, 12.735], [1.194, 2.421, 5.32], [0.856, 8.887, 6.536], [7.796, 4.52, 10.234], [4.861, 2.137, 6.652], [2.404, 6.354, 6.392], [0.125, 1.775, 7.645], [2.468, 8.05, 10.229], [1.341, 10.381, 6.098], [5.27, 7.155, 8.269], [6.27, 3.005, 6.664], [5.158, 4.375, 8.512], [3.127, 3.519, 10.091], [0.394, 0.574, 10.916], [5.582, 7.02, 12.703], [3.773, 2.955, 5.745], [7.704, 4.504, 8.548], [5.778, 0.645, 14.833], [4.029, 5.109, 11.914], [3.962, 6.274, 6.024], [1.108, 8.76, 8.133], [1.647, 10.222, 11.511], [6.443, 4.4, 7.517], [5.823, 9.786, 6.567], [7.312, 9.922, 5.978], [9.778, 9.92, 10.417], [1.628, 7.661, 5.797], [5.567, 5.394, 12.38], [6.847, 1.845, 10.982], [0.986, 2.712, 8.625], [5.941, 8.342, 9.125], [6.418, 5.698, 6.525], [5.719, 9.681, 8.196], [1.236, 7.775, 12.59], [10.069, 1.338, 12.091], [4.353, 1.982, 8.203], [0.433, 1.247, 6.141], [5.031, 0.62, 6.094], [8.786, 10.09, 6.531], [9.733, 0.908, 13.661], [5.157, 8.454, 10.51], [3.593, 8.873, 12.53], [1.553, 7.498, 9.035], [9.752, 8.802, 6.268], [9.444, 0.815, 5.679], [1.853, 4.984, 5.702], [2.778, 4.082, 11.627], [0.178, 5.156, 10.293], [5.104, 8.43, 12.11], [8.247, 0.033, 13.801], [2.64, 2.987, 12.745], [6.649, 0.271, 13.53], [5.46, 2.435, 10.433], [0.121, 3.906, 9.272], [8.699, 10.322, 8.146], [7.551, 8.439, 9.56], [6.543, 5.196, 11.032], [6.081, 4.731, 13.73], [0.329, 6.628, 9.62], [1.079, 1.61, 9.872], [2.088, 3.343, 7.636], [1.361, 4.916, 11.367], [8.343, 9.895, 9.63], [4.491, 3.124, 9.335], [7.956, 2.973, 10.706], [7.33, 0.447, 10.335], [5.295, 6.881, 6.667], [5.946, 9.446, 18.886], [7.775, 0.565, 24.676], [7.447, 9.315, 22.863], [4.901, 5.788, 20.602], [7.206, 0.705, 19.228], [0.989, 7.598, 21.05], [10.216, 0.57, 24.625], [4.918, 9.321, 22.667], [1.558, 10.322, 16.503], [2.289, 7.543, 18.841], [1.084, 4.065, 23.152], [2.524, 4.064, 24.678], [4.965, 7.569, 24.625], [8.921, 5.815, 24.252], [9.116, 4.577, 19.643], [7.775, 4.065, 24.68], [2.198, 2.315, 22.864], [10.436, 2.359, 20.343], [7.374, 7.832, 19.293], [3.45, 9.294, 18.695], [7.29, 4.005, 19.138], [6.063, 0.528, 20.995], [2.525, 0.564, 24.678], [7.165, 0.583, 17.235], [8.539, 9.703, 19.552], [1.036, 1.962, 18.764], [7.447, 2.316, 22.864], [3.669, 5.814, 24.253], [3.67, 9.313, 24.252], [6.334, 4.066, 23.153], [0.973, 6.015, 18.879], [10.408, 5.801, 20.501], [10.25, 9.154, 20.518], [2.197, 9.315, 22.863], [3.789, 4.165, 20.147], [6.071, 7.722, 21.013], [6.294, 5.914, 19.142], [0.858, 4.022, 21.048], [7.694, 7.653, 17.423], [6.202, 4.071, 21.061], [3.826, 1.106, 17.138], [0.852, 9.148, 18.836], [4.658, 2.405, 20.595], [1.084, 0.565, 23.152], [8.921, 2.315, 24.253], [10.216, 4.07, 24.622], [10.17, 2.322, 22.668], [9.039, 7.351, 20.303], [7.776, 7.565, 24.677], [1.085, 7.565, 23.15], [8.92, 9.315, 24.252], [2.525, 7.563, 24.676], [10.169, 9.324, 22.666], [10.168, 5.824, 22.666], [4.6, 9.411, 20.43], [3.647, 7.368, 20.335], [8.547, 2.122, 19.666], [5.302, 10.324, 16.775], [2.197, 5.813, 22.863], [2.222, 0.364, 18.203], [6.334, 7.565, 23.152], [3.556, 0.767, 20.279], [6.334, 0.564, 23.151], [7.282, 4.235, 17.238], [7.447, 5.814, 22.866], [10.216, 7.57, 24.622], [3.09, 6.749, 17.275], [3.67, 2.314, 24.254], [4.92, 2.321, 22.669], [4.965, 4.069, 24.624], [4.966, 0.566, 24.624], [4.918, 5.824, 22.668], [0.284, 10.278, 14.067], [5.925, 2.373, 19.051], [9.31, 7.848, 13.013], [4.809, 8.754, 15.851], [9.509, 9.61, 16.53], [2.572, 4.026, 17.72], [0.509, 0.526, 21.011], [6.596, 1.594, 12.569], [9.722, 5.497, 16.785], [10.132, 7.57, 15.212], [2.557, 1.116, 14.247], [9.599, 2.175, 14.603], [2.08, 8.08, 15.092], [5.7, 6.459, 16.295], [7.269, 2.941, 15.133]]}, "structure_after_r2SCAN": {"cell_angstrom": [10.5, 10.5, 30.0], "elements": "O Si O Si O O O Si Si Si Si O O O O O O O Si O O O O O O O O Si Si O O O Si Si Si Si O O O O O Si O Si Si O O Si O O O Si Si Si O O Si O O O O O O O O O O Si Si O O Si O O O Hf Hf O O O O Hf Hf O O Hf O O O Hf Hf O Hf O O O O O O Hf Hf Hf O Hf Hf O O O O O O O O O Hf Hf Hf O O O O Hf Hf O O O Hf O O Hf O Hf Hf O Hf O O O O Hf O O O O O O Ba O Ba Rb O O Rb O Ba O Ba Ba Ba", "tags": "000111001000100001110011001000101100001100001110000111111100111110111110122111221122221221111121112222111211111111122221222222111121212122122222111111111111111", "positions_angstrom": [[5.39, 8.342, 5.954], [2.246, 3.444, 6.037], [2.34, 6.485, 8.022], [2.203, 8.675, 11.642], [9.142, 5.263, 10.829], [6.221, 9.449, 12.677], [1.194, 2.421, 5.32], [0.856, 8.887, 6.536], [7.816, 4.513, 10.223], [4.861, 2.137, 6.652], [2.404, 6.354, 6.392], [0.125, 1.775, 7.645], [2.521, 8.053, 10.179], [1.341, 10.381, 6.098], [5.27, 7.155, 8.269], [6.27, 3.005, 6.664], [5.158, 4.375, 8.512], [3.158, 3.512, 10.114], [0.424, 0.56, 10.885], [5.609, 7.002, 12.698], [3.773, 2.955, 5.745], [7.704, 4.504, 8.548], [5.786, 0.63, 14.73], [4.039, 5.125, 11.94], [3.962, 6.274, 6.024], [1.108, 8.76, 8.133], [1.697, 10.217, 11.446], [6.443, 4.4, 7.517], [5.823, 9.786, 6.567], [7.312, 9.922, 5.978], [9.807, 9.894, 10.399], [1.628, 7.661, 5.797], [5.595, 5.375, 12.368], [6.887, 1.838, 10.939], [0.986, 2.712, 8.625], [5.941, 8.342, 9.125], [6.418, 5.698, 6.525], [5.719, 9.681, 8.196], [1.282, 7.739, 12.49], [10.098, 1.339, 12.043], [4.353, 1.982, 8.203], [0.433, 1.247, 6.141], [5.031, 0.62, 6.094], [8.786, 10.09, 6.531], [9.803, 0.865, 13.607], [5.165, 8.433, 10.505], [3.628, 8.873, 12.498], [1.553, 7.498, 9.035], [9.752, 8.802, 6.268], [9.444, 0.815, 5.679], [1.853, 4.984, 5.702], [2.797, 4.086, 11.641], [0.192, 5.153, 10.299], [5.141, 8.412, 12.103], [8.287, 0.043, 13.739], [2.651, 3.019, 12.78], [6.69, 0.261, 13.463], [5.498, 2.428, 10.403], [0.121, 3.906, 9.272], [8.699, 10.322, 8.146], [7.558, 8.427, 9.547], [6.554, 5.177, 11.013], [6.131, 4.698, 13.697], [0.334, 6.633, 9.631], [1.112, 1.608, 9.854], [2.088, 3.343, 7.636], [1.378, 4.909, 11.36], [8.364, 9.873, 9.624], [4.506, 3.12, 9.335], [7.998, 2.963, 10.664], [7.354, 0.432, 10.31], [5.295, 6.881, 6.667], [6.084, 9.443, 18.683], [7.92, 0.586, 24.446], [7.591, 9.336, 22.633], [5.04, 5.795, 20.377], [7.351, 0.718, 19.005], [1.149, 7.615, 20.812], [10.36, 0.591, 24.396], [5.063, 9.342, 22.437], [1.682, 10.257, 16.298], [2.44, 7.548, 18.668], [1.229, 4.086, 22.922], [2.669, 4.085, 24.448], [5.11, 7.59, 24.395], [9.065, 5.836, 24.022], [9.276, 4.57, 19.417], [7.919, 4.086, 24.45], [2.342, 2.336, 22.634], [10.58, 2.384, 20.11], [7.523, 7.839, 19.096], [3.602, 9.31, 18.47], [7.438, 4.014, 18.938], [6.216, 0.545, 20.772], [2.67, 0.585, 24.448], [7.258, 0.568, 17.022], [8.682, 9.707, 19.323], [1.166, 1.989, 18.523], [7.592, 2.337, 22.635], [3.814, 5.835, 24.023], [3.815, 9.334, 24.022], [6.479, 4.087, 22.923], [1.087, 6.046, 18.625], [10.556, 5.81, 20.261], [10.386, 9.17, 20.298], [2.342, 9.336, 22.634], [3.936, 4.177, 19.91], [6.226, 7.737, 20.799], [6.442, 5.924, 18.944], [1.009, 4.04, 20.82], [7.834, 7.652, 17.23], [6.343, 4.086, 20.836], [3.907, 1.124, 16.943], [0.997, 9.153, 18.631], [4.803, 2.416, 20.366], [1.228, 0.586, 22.922], [9.065, 2.336, 24.024], [10.36, 4.091, 24.392], [10.314, 2.343, 22.438], [9.19, 7.365, 20.105], [7.92, 7.586, 24.447], [1.229, 7.586, 22.92], [9.065, 9.336, 24.022], [2.669, 7.584, 24.446], [10.313, 9.345, 22.436], [10.313, 5.845, 22.437], [4.742, 9.426, 20.23], [3.805, 7.394, 20.147], [8.695, 2.129, 19.418], [5.361, 10.273, 16.668], [2.342, 5.834, 22.633], [2.32, 0.358, 17.99], [6.479, 7.586, 22.922], [3.707, 0.773, 20.087], [6.478, 0.585, 22.921], [7.418, 4.278, 17.05], [7.592, 5.835, 22.636], [10.36, 7.591, 24.393], [3.291, 6.719, 17.149], [3.814, 2.335, 24.024], [5.064, 2.342, 22.439], [5.109, 4.09, 24.395], [5.11, 0.588, 24.394], [5.063, 5.845, 22.438], [0.312, 10.178, 13.919], [6.071, 2.386, 18.824], [9.372, 7.878, 12.949], [4.901, 8.74, 15.676], [9.613, 9.554, 16.405], [2.738, 4.006, 17.423], [0.66, 0.548, 20.775], [6.635, 1.588, 12.517], [9.91, 5.334, 16.528], [10.246, 7.506, 15.099], [2.662, 1.004, 14.169], [9.731, 2.101, 14.591], [2.194, 7.925, 14.969], [5.848, 6.428, 16.109], [7.35, 2.823, 15.093]]}, "run_times": ["melt and quench of 2 cells with the learned potential PET-MAD, 64 runs (159 atoms): 1,761 to 6,635 s each on 4 vCPUs (AMD EPYC, Intel Xeon).", "r²SCAN relaxation, 123 runs (159 atoms): 126 to 4,817 s each on 16 vCPUs (AMD EPYC, Intel Xeon).", "HSE06 single point, 4 runs (159 atoms): 655 to 1,001 s each on 16 vCPUs (Intel Xeon)."]}